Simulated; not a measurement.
{"formula": "VPO4", "space_group": "P6_3mc", "property": "Bader charges", "method": {"name": "r²SCAN+U (U = 1 eV on V), with Bader's analysis of the density", "program": "our DFT code", "known_error": "In our tests on over 100 crystals, our DFT code's and VASP's mean charges of an element differed by 0.01 e in the median, and by about 0.3 e at most, in perchlorates, where our DFT code's match a calculation with all the electrons."}, "notes": ["A Bader charge is not an oxidation state: in a salt it's usually smaller, and in an alloy it also counts how the atoms share the space.", "Our own script averages the atoms' charges, and gives any maximum of the density on a bond between two like atoms of a non-metal or metalloid to those atoms.", "The remaining notes are on the crystal's structure and ground state.", "In our tests on oxides, the gap in r²SCAN with a U missed measured ones by 0.5 eV on average, and was about as often too wide as too narrow.", "r²SCAN+U can choose the wrong magnetic order, or give one to a crystal that really has none."], "values": {"mean_charges_e": {"V": 2.06, "P": 3.94, "O": -1.5}, "mean_basin_volumes_Å3": {"V": 10.0, "P": 2.7, "O": 18.7}}, "structure": {"cell": {"a": 5.55, "c": 9.045}, "sites": [["V", "2b", "1/3", "2/3", 0], ["P", "2b", "1/3", "2/3", 0.3754], ["O", "2b", "1/3", "2/3", 0.2069], ["O", "6c", 0.4829, 0.5171, 0.4316]], "relaxed_in": "r²SCAN+U (U = 1 eV on V)", "starting_structure": "a calculated one from the Open Quantum Materials Database"}, "ground_state": {"method": "r²SCAN+U", "program": "our DFT code", "energy_above_hull_meV_per_atom": 157, "magnetic_order": "antiferromagnetic"}, "notes_on_the_results": {"notes": ["The basins leave out 27% of the cell, where the density is under 0.001 electrons per bohr³.", "The remaining notes are on the crystal's structure and ground state.", "The crystal lies 157 meV per atom above another structure of this formula, a measured one (COD 8103857) in space group Cmcm."]}, "run_times": {"this_property": ["Our DFT code, r²SCAN+U single point with Bader charges (24 atoms, 96 k-points, spin-polarised): 80 s on 16 vCPUs (AMD EPYC)."]}}